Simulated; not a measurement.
{"formula": "Hf2V2GeSi", "space_group": "P4mm", "property": "optical response and colour of a metal", "method": {"name": "r²SCAN", "program": "dft", "known_error": "In our tests on 21 metals, its reflectance near 633 nm missed the measured one by 4 percentage points in the median, but by 19 to 28 in copper, TiN and AuAl₂, and in an earlier test by 38 in VN."}, "notes": ["The spectrum is that of independent particles, without local fields or spin–orbit coupling. The free electrons' damping isn't calculated, but taken as 0.1 eV. The transitions between bands are smeared by 0.1 eV, and their lifetimes, which would smooth peaks and dips, are left out.", "A reflectance is a flat surface's at normal incidence, and the colour is that of its mirror reflection in daylight. They and ε are means over polarisations. The film is free-standing and has that mean ε, and the sunlight is AM1.5G. The sphere is far smaller than the wavelength, and a value for a range is a mean over photon energy.", "The lowest plasmon is taken as the first energy at which ε₁ rises through zero with an ε₂ under 2, or under 5 if that zero is sharp. The strongest peak of energy loss can lie far higher. Over 8 eV ε₁ often grazes zero, so the plasmon can be many eV wide, and another zero could have counted. Its energy hasn't been tested against measurement."], "structure": {"cell": {"a": 3.663, "c": 7.206}, "sites": [["Hf", "1a", 0, 0, 0], ["Hf", "1b", 0.5, 0.5, 0.2771], ["V", "2c", 0.5, 0, 0.6464], ["Ge", "1a", 0, 0, 0.3939], ["Si", "1b", 0.5, 0.5, 0.8897]], "relaxed_in": "r²SCAN", "starting_structure": "a calculated one from the Open Quantum Materials Database"}, "values": {"unscreened_plasma_energy_of_free_electrons_eV": 3.76, "least_unscreened_plasma_energy_over_polarisations_eV": 2.76, "polarisation_of_plasmon_and_onset": "across c", "lowest_plasmon_eV": 18.53, "interband_onset_eV": null, "reflectance_percent": {"450 nm": 53, "550 nm": 55, "633 nm": 56, "650 nm": 56}, "permittivity_at_633_nm": {"ε1": 1.2, "ε2": 24}, "interband_ε2": {"0.5 eV": 47, "0.75 eV": 33, "1 eV": 30, "1.25 eV": 31, "1.5 eV": 29, "2 eV": 23, "3 eV": 17, "5 eV": 8.2}, "colour_CIELAB": {"L*": 79, "a*": 0, "b*": 2, "C*": 2}, "sunlight_absorbed_by_an_opaque_piece_percent": 43, "daylight_through_a_10_nm_film_percent": 21, "width_of_hyperbolic_range_eV": 0.0, "absorption_of_a_small_sphere_in_water_um2_per_um3": {"400 to 700 nm": 13, "700 to 1350 nm": 4.5}, "mean_interband_ε2_from_800_to_2500_nm": 33}, "ground_state": {"method": "r²SCAN", "program": "dft", "energy_above_hull_meV_per_atom": 0, "magnetic_order": "none"}, "notes_on_the_results": {"notes": ["The free electrons' plasma energy is 3.76 eV (4.2 across c and 2.8 along c). The plasmon is given for light polarised across c, where the crystal conducts best. That polarisation's ε₁ first rises through zero at 0.86 eV, but with an ε₂ of 30 that is too damped to count as a plasmon. The lowest zero that is sharp, or has little loss, is the plasmon at 18.53 eV.", "For light polarised across c, the ε₂ of the transitions between bands is already over 1 at 0.3 eV, the lowest energy that is looked at, so no onset is given. A clear window, in which it stays under 1 just above the plasmon, is looked for only where the plasmon lies under 5 eV.", "At 633 nm, by axis, ε is 5.2 + 22i across c and −6.9 + 28i along c. Depending on the polarisation, it reflects 52% across c and 64% along c, a contrast of 12 points.", "The absorption of a small sphere of it in water has no strong, clear peak between 0.5 and 5 eV, but rises to 46 μm² per μm³ by 5 eV. The sphere's plasmon needs ε₁ near −3.5 and a small ε₂.", "From 3.93 eV to 5.53 eV, ε₁ is negative for one polarisation and positive for another, and that is the widest of several such stretches. But to count as hyperbolic it has to be larger in size than ε₂ in both, and no such range is 0.05 eV wide. Within that stretch it comes nearest at 5.28 eV, where ε is −1.2 + 8.4i across c and 3.4 + 8.2i along c."]}, "run_times": {"this_property": ["r²SCAN single point with independent-particle optics (6 atoms, 576 k-points, 99 bands, k·p interpolation between the k-points): 75 s on 4 vCPUs (AMD EPYC)."]}}